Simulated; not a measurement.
{"formula": "C13H13O5PW", "space_group": "P-1", "property": "orbital make-up of the electronic states", "method": {"name": "r²SCAN+rVV10, with Löwdin's projections of the states", "program": "our DFT code", "known_error": "In our tests on 61 crystals, our DFT code and VASP agreed within 0.05 eV on a centre and 1 point on a share nine times in ten, but another choice of orbitals often changes a share by 10 to 60% of itself, and typically moves a centre by 0.1 eV, or by 0.3 for an early metal's d and 0.7 for a metal's p."}, "notes": ["Our DFT code projects the states on free atoms' orbitals, made orthogonal by Löwdin's method, and our own script averages over energy, so counts and shares are approximate.", "A shell's centre is the mean energy of the middle 80% of its filled states, over all its element's atoms, and its marks are the means around their 10% and 90% points. Its count includes its share of the bonds, so a formally empty shell has one too.", "What a shell has below the lowest energy that is counted, as in the 2s bands of N, O and F, is left out, so its count can be short.", "Energies are from the valence-band top, and states are counted down to −12 eV. A shell may have gaps between its marks, so its centre is a mean and needn't be a level. Weight in a distant band can pull a mark far out, and the centre too.", "The shares of the highest filled and the lowest empty state are means over any states that are degenerate with them. Those within 0.3 eV can differ, since a flatter band nearby can outweigh that state.", "The rest of the states lies in shells that aren't named, such as most elements' outer s, or in no orbital, as between the atoms. Most metals' empty p shells aren't projected on, so their neighbours' counts and shares take in part of that weight.", "These states are calculated without spin–orbit coupling, which would split W 5d.", "The remaining notes are on the crystal's structure and ground state.", "In a crystal of molecules, the gap in r²SCAN+rVV10 was typically 35 to 45% narrower than by G₀W₀ in our tests."], "structure": {"cell": {"a": 6.489, "b": 8.662, "c": 13.147, "alpha": 71.82, "beta": 85.48, "gamma": 79.98}, "sites": [["W", "2i", 0.1973, 0.4833, 0.3149], ["H", "2i", 0.0039, 0.8583, 0.9349], ["H", "2i", 0.0757, 0.0324, 0.8355], ["H", "2i", 0.1031, 0.0435, 0.4023], ["H", "2i", 0.123, 0.7487, 0.7833], ["H", "2i", 0.2796, 0.8556, 0.042], ["H", "2i", 0.3072, 0.0487, 0.482], ["H", "2i", 0.2975, 0.6012, 0.9718], ["H", "2i", 0.32, 1.0068, 0.6827], ["H", "2i", 0.3553, 0.0291, 0.9438], ["H", "2i", 0.348, 0.9169, 0.3997], ["H", "2i", 0.3725, 0.259, 0.0209], ["H", "2i", 0.3722, -0.0023, 0.1986], ["H", "2i", 0.4816, 0.5763, 0.8692], ["C", "2i", 0.06, 0.6217, 0.6233], ["C", "2i", 0.0617, 0.6865, 0.3475], ["C", "2i", 0.0614, 0.5542, 0.1692], ["C", "2i", 0.1348, 0.9086, 0.8861], ["C", "2i", 0.2355, 0.7951, 0.8191], ["C", "2i", 0.272, 0.0365, 0.4052], ["C", "2i", 0.3176, 0.9064, 0.9567], ["C", "2i", 0.3276, 0.395, 0.4618], ["C", "2i", 0.3857, 0.8919, 0.7399], ["C", "2i", 0.3823, 0.6663, 0.9011], ["C", "2i", 0.4326, 0.1107, 0.1899], ["C", "2i", 0.449, 0.5985, 0.2527], ["C", "2i", 0.4987, 0.2088, 0.0777], ["P", "2i", 0.3587, 0.2045, 0.2972], ["O", "2i", 0.0161, 0.197, 0.6305], ["O", "2i", 0.0222, 0.4097, 0.9106], ["O", "2i", 0.2073, 0.6792, 0.5894], ["O", "2i", 0.3983, 0.3417, 0.5453], ["O", "2i", 0.4152, 0.3297, 0.7815]], "relaxed_in": "r²SCAN+rVV10", "starting_structure": "a measured one from the Crystallography Open Database"}, "values": {"filled_shells": {"W 5d": {"electrons_per_atom": 5.2, "centre_eV": -2.2, "lower_mark_eV": -7.4, "upper_mark_eV": -0.1}, "H 1s": {"electrons_per_atom": 0.7, "centre_eV": -5.19, "lower_mark_eV": -9.0, "upper_mark_eV": -2.4}, "C 2p": {"electrons_per_atom": 2.7, "centre_eV": -4.86, "lower_mark_eV": -8.2, "upper_mark_eV": -1.9}, "P 3p": {"electrons_per_atom": 2.7, "centre_eV": -2.92, "lower_mark_eV": -7.1, "upper_mark_eV": -1.3}, "O 2p": {"electrons_per_atom": 4.4, "centre_eV": -6.31, "lower_mark_eV": -8.9, "upper_mark_eV": -3.4}}, "shares_within_0.3_eV_of_the_valence_band_top_percent": {"W 5d": 49, "C 2p": 24, "O 2p": 21, "P 3p": 2, "H 1s": 1, "the rest": 2}, "shares_within_0.3_eV_of_the_conduction_band_bottom_percent": {"C 2p": 62, "O 2p": 26, "P 3p": 2, "W 5d": 1, "H 1s": 1, "the rest": 9}, "shares_of_the_highest_filled_state_percent": {"W 5d": 47, "C 2p": 26, "O 2p": 21, "P 3p": 3, "H 1s": 2, "the rest": 2}, "shares_of_the_lowest_empty_state_percent": {"C 2p": 63, "O 2p": 26, "P 3p": 1, "the rest": 9}}, "ground_state": {"method": "r²SCAN+rVV10", "program": "our DFT code", "energy_above_hull_meV_per_atom": 324, "magnetic_order": "none"}, "run_times": {"this_property": ["Our DFT code, r²SCAN+rVV10 single point with density of states (66 atoms, 36 k-points, 315-point k-mesh for the density of states): 2.5 min on 16 vCPUs (AMD EPYC)."]}}